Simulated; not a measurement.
{"formula": "Mg4ZrN4", "space_group": "P-1", "property": "point defect", "of": {"defect": "Li on Mg's site", "site": ["Mg", "2i", 0.2445, 0.9963, 0.0808]}, "method": {"name": "DD-RSH-CAM supercell at one k-point, with the atoms held where r²SCAN left them after a search in PBEsol, and corrected for its size", "program": "VASP 6.6.1, with our DFT code for the band gap and the permittivities, and pydefect 0.10.1 for the correction", "known_error": "Four deep acceptors' levels were 0.4 to 1.2 eV deeper than measured."}, "notes": ["VASP then ran DD-RSH-CAM on three of the defect's structures and on the perfect cell, with the atoms held. Those are the states that were stable in r²SCAN or might become so, and the hybrid hasn't tested any other charge. The valence-band top is the perfect cell's highest level, moved by r²SCAN's step from its k-point to the true top, and the gap of 2.9 eV is DD-RSH-CAM's by our DFT code. DD-RSH-CAM's share of exact exchange falls from 100% at short range to 18% at long range, which is the inverse of the crystal's electronic permittivity, and is half way between at 0.4 Å. Where a band edge is made of d levels whose shell isn't full, DD-RSH-CAM's gap can be far too wide: by 1 to 3 eV in the monoxides from MnO to NiO (Liu et al., 2020, J. Phys.: Condens. Matter 32, 015502). In our tests it is 0.7 eV too wide in TiO₂, whose shell is empty, and in LiCoO₂, whose cobalt has no moment, it is 6.5 eV where HSE06 gives 4.2.", "Only the nearest neighbours are listed, so longer bonds may be left out.", "The remaining notes are on the crystal's structure and ground state.", "The gap in r²SCAN is typically 20 to 30% too narrow, by our tests."], "values": {"host_band_gap_eV": 2.85, "stable_charges": [0, -1], "further_charges_may_be_stable": true, "transition_levels": [{"charges": "0/-1", "above_valence_band_eV": 1.04, "below_conduction_band_eV": 1.81}]}, "structure": {"cell": {"a": 5.596, "b": 5.639, "c": 8.385, "alpha": 70.53, "beta": 81.18, "gamma": 67.37}, "sites": [["Mg", "2i", 0.2175, 0.3341, 0.2824], ["Mg", "2i", 0.2402, 0.5535, 0.9287], ["Mg", "2i", 0.2445, 0.9963, 0.0808], ["Mg", "2i", 0.2572, 0.7359, 0.5003], ["Zr", "2i", 0.2306, 0.1092, 0.7172], ["N", "2i", 0.0056, 0.0846, 0.3043], ["N", "2i", 0.0219, 0.3168, 0.8826], ["N", "2i", 0.3465, 0.3388, 0.4947], ["N", "2i", 0.4952, 0.8009, 0.8993]], "relaxed_in": "r²SCAN", "starting_structure": "a calculated one from the Materials Project"}, "ground_state": {"method": "r²SCAN", "program": "our DFT code", "energy_above_hull_meV_per_atom": 115, "magnetic_order": "none"}, "notes_on_the_results": {"notes": ["Charges from +1 to −1 were calculated, in a supercell of 72 atoms whose images lie 10.4 Å apart. There, at one mean-value k-point, away from Γ, VASP relaxed twelve defect structures with PBEsol, and then, with r²SCAN, the best at each charge that the defect held. A relaxation stops, often at its first step in the second functional, once it is predicted to gain under 4 meV more in the first or 8 meV in the second, and that gain is counted. One that runs out of steps may have up to 50 meV left. The size correction (after Kumagai and Oba) uses a static permittivity of 12.3 to 16.7 by axis. Of three sites it is on the one that is lowest at a charge of −1, by 0.13 and 0.39 eV in PBEsol. Its other charges were started only there, and on another site its levels may differ. Of the four sites that Mg has, only three were calculated.", "As the Fermi level rises through the gap, the defect's charge goes from 0 to −1. (0/−1) lies 1.04 eV above the valence-band top and 1.81 eV below the conduction-band bottom. No positive state was found to be stable in the gap (but no starting structure put a second hole into the first one's distortion).", "Counting from the valence-band top, the study from r²SCAN's energies, in HSE06's gap of 2.4 eV, has (0/−1) at 0.70 eV. That puts (0/−1) 1.71 eV below HSE06's conduction-band bottom. That study's energy at a charge of 0 isn't plain r²SCAN's, whose self-interaction tends to spread a carrier. The trapped hole's energy is taken from its orbital, as calculated in the same structure without that carrier.", "At a charge of −1, it has 4 N at 2.08 to 2.29 Å, where Mg had 4 N at 2.12 to 2.22 Å. At a charge of 0, with one unpaired electron and 84% of the atoms' spin on two N, it has 4 N at 2.08 to 2.32 Å, where Mg had 4 N at 2.12 to 2.22 Å.", "With self-interaction taken out, the study in r²SCAN traps a hole 0.70 eV from the valence-band top, at a charge of 0. Methods can differ by half an eV or more on such a carrier, even on one structure."]}, "run_times": {"this_property": ["Our DFT code, r²SCAN DFPT permittivity and Born charges with their ground state (18 atoms, 75 k-points, further k-points of its own for the field's response): 48 s on 16 vCPUs (AMD EPYC).", "Our DFT code, RPA@r²SCAN dielectric matrix at one q-point with its ground state (18 atoms, 4 k-points, 960 empty bands, 150 eV screening cutoff): 29 s on 16 vCPUs (AMD EPYC).", "Our DFT code, DD-RSH-CAM single point (18 atoms, 48 k-points): 2.0 min on 16 vCPUs (AMD EPYC).", "Our DFT code, DD-RSH-CAM's screened stand-in single point with band energies (18 atoms, 48 k-points, bands at 2 k-points): 92 s on 16 vCPUs (AMD EPYC).", "Our DFT code, r²SCAN single point (18 atoms, 48 k-points): 8 s on 4 vCPUs (AMD EPYC 9R45).", "Our DFT code, HSE06 single point with band energies (18 atoms, 48 k-points, bands at 2 k-points): 1.9 min on 16 vCPUs (AMD EPYC).", "Our DFT code, r²SCAN single point with band energies (18 atoms, 90 k-points, bands at 4 k-points): 8 s on 16 vCPUs (AMD EPYC).", "Our DFT code, r²SCAN DFPT Γ-point phonons, permittivity and Born charges with their ground state (18 atoms, 75 k-points, further k-points of its own for the field's response): 71 s on 16 vCPUs (AMD EPYC).", "pydefect, finite-size charge corrections, 22 runs: 2 to 4 s each on 4 vCPUs, summing to 52 s.", "Its runs, timed or not, include those on the perfect crystal, and the semilocal search for the defect's structures."]}}